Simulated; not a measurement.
{"formula": "Sc4AsSe2", "space_group": "Cmcm", "property": "electric field gradients and quadrupole couplings", "method": {"name": "r²SCAN", "program": "dft", "known_error": "In our tests on 74 crystals, 83 quadrupole couplings of various elements lay typically 10% from the measured ones, and within 25% four times in five, though small ones can be far off."}, "notes": ["The gradients are for atoms at rest. Vzz is the tensor's principal value of largest size. A coupling is the size of eQVzz/h, for the isotope's tabulated quadrupole moment Q (Stone, IAEA, INDC(NDS)-0833, 2021). A site's number counts its element's sites in the structure's order."], "caution": "Some of these results are doubtful; see the notes after them.", "structure": {"cell": {"a": 3.766, "b": 12.347, "c": 12.634}, "sites": [["Sc", "4a", 0, 0, 0], ["Sc", "4c", 0, 0.4461, 0.25], ["Sc", "8f", 0, 0.2798, 0.6282], ["As", "4c", 0, 0.1022, 0.25], ["Se", "8f", 0, 0.361, 0.0628]], "relaxed_in": "r²SCAN", "starting_structure": "a calculated one from the Alexandria database"}, "values": {"sites": {"Sc1": {"Vzz_1e21_V_per_m2": 2.71, "asymmetry": 0.11, "isotope": "45Sc", "quadrupole_coupling_size_MHz": 14.4, "highest_NQR_line_MHz": 3.08}, "Sc2": {"Vzz_1e21_V_per_m2": -0.33, "asymmetry": 0.8, "isotope": "45Sc", "quadrupole_coupling_size_MHz": 1.75, "highest_NQR_line_MHz": 0.35}, "Sc3": {"Vzz_1e21_V_per_m2": -1.92, "asymmetry": 0.22, "isotope": "45Sc", "quadrupole_coupling_size_MHz": 10.2, "highest_NQR_line_MHz": 2.18}, "As": {"Vzz_1e21_V_per_m2": 10.5, "asymmetry": 0.43, "Vzz_axis": "along c", "isotope": "75As", "quadrupole_coupling_size_MHz": 78.6, "highest_NQR_line_MHz": 40.5}, "Se": {"Vzz_1e21_V_per_m2": -2.33, "asymmetry": 0.53}}}, "ground_state": {"method": "r²SCAN", "program": "dft", "energy_above_hull_meV_per_atom": 86, "magnetic_order": "none"}, "notes_on_the_results": {"notes": ["By Löwdin's projections, As's p orbital along the axis of Vzz holds 1.36 electrons, and the two across it 1.41 each on average. These counts move charge from anions to cations, so they compare only between sites with like neighbours, and to about 0.03 electron. In our tests an imbalance of under 0.2 electron followed the gradient poorly.", "At Sc1, Sc2, Sc3 and Se, a coarser mesh of k-points may change the gradient by up to a quarter, or by 0.04 × 10²¹ V/m² where it is small."]}, "run_times": {"this_property": ["r²SCAN single point with electric field gradients, 2 runs (14 atoms): 13 s (324 k-points) and 25 s (640 k-points) on 16 vCPUs (AMD EPYC).", "r²SCAN single point (14 atoms, 324 k-points): 20 s on 16 vCPUs (AMD EPYC).", "Together these used 15 vCPU-minutes."]}}